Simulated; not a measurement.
{"material": "amorphous Cu₅₃Ni₃₃Si₁₄", "family": "amorphous metals", "design": {"base": "Cu", "second": "Si", "second_percent": 14, "third": "Ni", "third_percent": 33, "fourth": null, "fourth_percent": 0}, "nominal_atomic_percent": {"Cu": 53.0, "Ni": 33.0, "Si": 14.0}, "method": "One cell of this glass, which learned potentials quenched from the melt and DFT then relaxed. One cell's values scatter about the glass's. So fast a quench leaves more disorder than a real glass has, and the composition may really crystallise or unmix. VASP then calculated the cells in r²SCAN at one k-point, without spin. A cell counts as relaxed if no force is over 0.15 eV/Å. For the moduli, our DFT code relaxed the atoms of this cell further, to a tolerance of 0.01 eV/Å, in r²SCAN at one k-point, at VASP's volume and with spin treated as in VASP. No atom moved by more than 0.14 Å. Our DFT code then relaxed the atoms again under each of six strains, at ±1%. A cell gives no moduli if an atom then moves by over 0.15 Å. One k-point is coarse for a metal, so a finer mesh could move the moduli either way. The moduli are Voigt's averages, an upper bound. Neighbours are counted within the mean of their solid-angle shells, and their means are over the atoms. The mean bond length averages each kind of bond's median. The formation energy is from the elements' crystals and molecules, whose runs had their own cutoff and k-meshes, with no correction.", "check_against_measurements": {"summary": "Against measurements on amorphous metals, this method's mean error, and its root-mean-square error in a change, were: density 3% high and 9% (31 cases); Young's modulus 9% low and 17% (58 cases, and 2 with no value). Over amorphous materials of all sorts, they were 1% high and 2% for 50 bond lengths, and 1% high and 13% for 53 coordination numbers. No formation energy or thermal conductivity was compared. Magnetisations were compared almost only for alloys rich in Fe, Co and Ni. The spins start parallel, so a dilute alloy can keep a moment here and really be no ferromagnet, as Co₄₅Y₅₅ did, with 0.12 T. Moduli for which DFT relaxed the atoms under strain, as here, weren't compared with measurements. In those that were, a learned potential proposed how the atoms shift, which relaxes them less fully, and so gives stiffer values. So this record's method is probably further below measured moduli, on average, than that comparison shows.", "properties": {"density": {"bar": "missed, with an error in a change of 9%, against a bar of 5.5% and 80% for predicting no change", "least_change_taken_as_resolved": "10%"}, "Young's modulus": {"bar": "unchecked", "least_change_taken_as_resolved": "22%"}}}, "caution": "Some of these results are doubtful; see the notes after them.", "atoms_in_the_cell": {"Cu": 54, "Ni": 34, "Si": 14}, "density_g_per_cm3": 8.3, "youngs_modulus_gpa": 102.511, "mean_coordination": 12.216, "mean_bond_length_angstrom": 2.513, "formation_energy_ev_per_atom": -0.077, "bulk_modulus_gpa": 168.245, "shear_modulus_gpa": 36.651, "failures": [], "structure_from_the_learned_potential": {"cubic_cell_side_angstrom": 10.551, "positions_angstrom": {"Cu": [[0.548, 4.555, 1.786], [4.669, 0.628, 6.703], [0.357, 8.934, 6.699], [8.126, 5.798, 5.775], [1.113, 0.469, 0.054], [5.923, 4.756, 7.111], [2.589, 9.898, 6.214], [9.884, 9.411, 0.542], [9.322, 9.239, 8.669], [9.304, 1.192, 3.898], [3.938, 3.276, 6.804], [0.231, 2.294, 7.903], [0.771, 0.019, 8.287], [0.918, 2.668, 3.752], [10.103, 7.275, 5.258], [5.261, 2.361, 4.907], [2.862, 1.657, 4.915], [1.827, 9.027, 1.271], [3.027, 10.244, 8.862], [3.571, 0.752, 0.482], [2.152, 6.551, 1.164], [9.006, 9.718, 5.094], [2.29, 2.24, 9.57], [8.414, 2.692, 8.168], [7.461, 5.057, 3.367], [4.374, 1.875, 2.718], [5.454, 8.171, 3.699], [6.921, 10.452, 7.709], [5.601, 5.692, 4.797], [0.908, 9.548, 4.342], [10.103, 6.989, 7.92], [7.733, 7.613, 4.231], [0.99, 8.252, 9.596], [6.27, 2.348, 7.241], [7.681, 6.098, 8.118], [5.032, 6.582, 8.716], [4.584, 1.833, 8.949], [9.865, 4.573, 7.481], [9.157, 0.55, 7.083], [1.763, 4.203, 8.237], [4.132, 4.312, 8.942], [6.774, 5.852, 10.413], [9.416, 0.968, 9.719], [3.384, 4.088, 4.647], [8.481, 0.561, 1.727], [0.596, 0.953, 5.73], [9.556, 8.856, 2.909], [6.435, 9.46, 5.542], [1.227, 5.852, 6.592], [3.712, 5.859, 6.544], [2.444, 1.538, 7.308], [8.737, 7.319, 10.034], [8.273, 8.193, 6.758], [7.258, 3.625, 5.299]], "Ni": [[4.741, 8.945, 7.717], [6.074, 7.226, 6.529], [8.209, 2.718, 0.466], [8.762, 5.05, 1.199], [9.247, 3.534, 3.224], [1.451, 5.325, 3.987], [0.023, 3.274, 10.138], [3.603, 8.172, 10.034], [2.538, 7.836, 7.667], [3.65, 6.26, 3.351], [5.133, 4.197, 2.981], [1.36, 3.447, 5.992], [6.434, 3.644, 9.44], [4.765, 9.897, 1.945], [7.055, 2.503, 3.031], [6.021, 8.072, 0.306], [9.66, 6.071, 3.291], [4.364, 3.129, 0.607], [7.357, 1.151, 5.389], [3.049, 8.681, 3.387], [5.317, 10.166, 9.768], [1.996, 2.308, 1.579], [2.096, 7.507, 5.235], [9.404, 2.69, 5.803], [7.608, 9.843, 10.274], [4.435, 10.431, 4.395], [2.253, 4.379, 0.053], [10.402, 7.136, 1.239], [6.137, 1.189, 1.094], [6.003, 6.408, 2.169], [7.152, 9.155, 2.123], [0.282, 5.717, 9.869], [4.357, 5.672, 0.502], [0.454, 0.339, 2.382]], "Si": [[2.56, 6.25, 9.294], [6.447, 3.914, 1.242], [8.73, 4.58, 9.574], [4.174, 8.2, 5.626], [4.195, 7.732, 1.631], [6.911, 1.381, 9.564], [6.728, 8.304, 8.703], [1.072, 7.423, 3.166], [10.194, 2.26, 1.567], [2.997, 4.321, 2.222], [6.458, 0.345, 3.418], [8.128, 7.152, 1.834], [10.141, 4.652, 5.048], [2.662, 0.311, 2.817]]}}, "structure_relaxed_by_dft": {"cubic_cell_side_angstrom": 10.521, "positions_angstrom": {"Cu": [[0.354, 4.653, 1.601], [4.68, 0.656, 6.608], [0.522, 8.715, 6.798], [8.084, 5.879, 5.782], [1.055, 0.715, 10.509], [5.819, 4.696, 7.035], [2.597, 9.834, 6.279], [10.013, 9.383, 0.463], [9.318, 9.173, 8.631], [9.338, 1.131, 3.861], [3.9, 3.218, 6.756], [0.27, 2.294, 7.858], [0.763, 10.516, 8.264], [0.933, 2.54, 3.781], [10.007, 7.328, 5.258], [5.349, 2.413, 4.884], [2.88, 1.627, 4.954], [2.125, 9.232, 0.933], [3.015, 10.142, 8.948], [3.583, 0.794, 0.513], [2.11, 6.659, 1.188], [9.071, 9.676, 5.17], [2.418, 2.351, 9.549], [8.427, 2.734, 8.184], [7.446, 4.988, 3.526], [4.325, 1.852, 2.747], [5.402, 8.057, 3.689], [6.899, 10.406, 7.734], [5.524, 5.611, 4.787], [0.931, 9.501, 4.345], [9.787, 6.924, 7.884], [7.681, 7.674, 4.233], [1.054, 8.174, 9.425], [6.276, 2.315, 7.267], [7.525, 5.973, 8.088], [4.928, 6.497, 8.524], [4.627, 1.731, 8.946], [9.837, 4.539, 7.46], [9.135, 0.576, 7.105], [1.78, 4.227, 8.182], [4.148, 4.233, 8.925], [6.568, 5.802, 10.281], [9.346, 0.968, 9.636], [3.333, 3.995, 4.547], [8.58, 0.59, 1.629], [0.635, 0.885, 5.763], [9.512, 8.908, 2.887], [6.367, 9.496, 5.485], [1.116, 5.996, 6.706], [3.546, 5.685, 6.401], [2.453, 1.49, 7.346], [8.579, 7.273, 10.023], [8.085, 8.243, 6.783], [7.372, 3.609, 5.458]], "Ni": [[4.79, 9.001, 7.666], [5.986, 7.202, 6.456], [8.248, 2.759, 0.477], [8.44, 5.168, 1.272], [9.336, 3.59, 3.263], [1.379, 5.208, 3.776], [0.076, 3.252, 10.06], [3.777, 8.077, 9.961], [2.745, 7.713, 7.605], [3.625, 6.202, 3.36], [5.138, 4.125, 2.97], [1.382, 3.528, 5.948], [6.436, 3.583, 9.425], [4.715, 9.836, 1.957], [7.175, 2.512, 3.057], [6.157, 8.046, 0.479], [9.545, 6.115, 3.296], [4.384, 3.146, 0.631], [7.445, 1.173, 5.41], [2.93, 8.544, 3.195], [5.338, 10.099, 9.863], [2.009, 2.335, 1.595], [2.075, 7.398, 5.138], [9.511, 2.67, 5.742], [7.648, 9.781, 10.264], [4.269, 10.244, 4.38], [2.197, 4.428, 0.074], [10.276, 7.112, 1.197], [6.181, 1.157, 1.2], [6.038, 6.235, 2.152], [7.115, 9.369, 2.203], [0.303, 5.78, 9.759], [4.254, 5.676, 0.473], [0.5, 0.288, 2.292]], "Si": [[2.585, 6.206, 9.278], [6.45, 3.873, 1.25], [8.759, 4.646, 9.621], [4.107, 8.123, 5.61], [4.265, 7.637, 1.618], [6.92, 1.362, 9.62], [6.616, 8.229, 8.767], [0.943, 7.389, 3.136], [10.218, 2.293, 1.583], [3.023, 4.33, 2.159], [6.304, 0.464, 3.537], [8.029, 7.326, 1.848], [10.118, 4.753, 5.098], [2.638, 0.288, 2.82]]}}, "notes_on_the_results": {"known_limit": "A later test found that the cells of amorphous Cu₅₃Ni₃₃Si₁₄ have partly unmixed. On average, Cu is 73% of the atoms in a cell's richer half and 35% in the other, where a random mix would give about 61% and 45%. The means over the cells may therefore depend on their size, and needn't be a uniform film's."}, "run_times": ["tight r²SCAN relaxation in our DFT code, 6 runs (98 to 102 atoms): 23 to 74 s each on 16 vCPUs (AMD EPYC, Intel Xeon).", "r²SCAN relaxations in our DFT code at a strain of each sign, 26 runs (98 to 102 atoms): 39 to 130 s each on 16 vCPUs (AMD EPYC, Intel Xeon)."]}